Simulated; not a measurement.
{"formula": "MoRhPt2", "space_group": "Pmm2", "property": "orbital make-up of the electronic states", "method": {"name": "r²SCAN, with Löwdin's projections of the states", "program": "our DFT code", "known_error": "In our tests on 61 crystals, our DFT code and VASP agreed within 0.05 eV on a centre and 1 point on a share nine times in ten, but another choice of orbitals often changes a share by 10 to 60% of itself, and typically moves a centre by 0.1 eV, or by 0.3 for an early metal's d and 0.7 for a metal's p."}, "notes": ["Our DFT code projects the states on free atoms' orbitals, made orthogonal by Löwdin's method, and our own script averages over energy, so counts and shares are approximate.", "A shell's centre is the mean energy of the middle 80% of its filled states, over all its element's atoms, and its marks are the means around their 10% and 90% points. Its count includes its share of the bonds, so a formally empty shell has one too.", "Energies are from the Fermi level, and states are counted down to −12 eV, or −17 for Mo 4d. A shell may have gaps between its marks, so its centre is a mean and needn't be a level. Weight in a distant band can pull a mark far out, and the centre too.", "Densities of states are of both spins, and are converged to about 5%, except beside narrow peaks and in dips. Those at the Fermi level are averaged over about 0.1 eV, so beside a steep edge they take in its tail.", "The rest of the states lies in shells that aren't named, such as most elements' outer s, or in no orbital, as between the atoms. Most metals' empty p shells aren't projected on, so their neighbours' counts and shares take in part of that weight.", "These states are calculated without spin–orbit coupling, which would split Pt 5d."], "structure": {"cell": {"a": 2.737, "b": 3.914, "c": 5.538}, "sites": [["Mo", "1a", 0, 0, 0], ["Rh", "1d", 0.5, 0.5, 0.2318], ["Pt", "1a", 0, 0, 0.4864], ["Pt", "1d", 0.5, 0.5, 0.7479]], "relaxed_in": "r²SCAN", "starting_structure": "a calculated one from the Alexandria database"}, "values": {"filled_shells": {"Mo 4d": {"electrons_per_atom": 5.1, "centre_eV": -3.1, "lower_mark_eV": -6.0, "upper_mark_eV": -0.6}, "Rh 4d": {"electrons_per_atom": 8.2, "centre_eV": -2.98, "lower_mark_eV": -5.6, "upper_mark_eV": -0.8}, "Pt 5d": {"electrons_per_atom": 8.9, "centre_eV": -3.83, "lower_mark_eV": -6.2, "upper_mark_eV": -1.1}}, "states_at_the_fermi_level_per_eV_per_atom": 0.7, "mean_states_per_eV_per_atom_in_ranges_from_the_fermi_level": {"−1.5 to 0 eV": 0.99, "−0.3 to 0 eV": 0.81, "0 to 0.3 eV": 0.67, "0 to 1.5 eV": 0.77}, "shares_at_the_fermi_level_percent": {"Mo 4d": 35, "Pt 5d": 33, "Rh 4d": 22, "the rest": 10}, "states_at_the_fermi_level_per_eV_per_atom_of_its_element": {"Mo 4d": 0.99, "Rh 4d": 0.61, "Pt 5d": 0.47}}, "ground_state": {"method": "r²SCAN", "program": "our DFT code", "energy_above_hull_meV_per_atom": 59, "magnetic_order": "none"}, "notes_on_the_results": {"notes": ["Within 1.5 eV of the Fermi level the density of states, per eV and atom and averaged over about 0.1 eV, is highest (1.31) at −0.80 eV. Within 1.5 eV of the Fermi level it is lowest (0.62) at +1.25 eV."]}, "run_times": {"this_property": ["Our DFT code, r²SCAN single point with density of states (4 atoms, 819 k-points, 4,896-point k-mesh for the density of states): 93 s on 4 vCPUs (Intel Xeon)."]}}